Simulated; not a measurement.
{"formula": "Pu3F8", "space_group": "Pm-3m", "property": "magnetic ordering temperature, exchange couplings and magnons", "method": {"name": "r²SCAN linear response, with a classical Monte Carlo", "program": "The DFT code and UppASD 6.0.2", "known_error": "Our tests had too few crystals with such spins to give its error, but a weak ferromagnet's temperature can be over ten times too high."}, "notes": ["These values belong to the calculated collinear order, which may well not be the real one, and another order would have others.", "The spins are turned slightly, with all the electrons free to relax, and the energy is mapped on E = −Σ J e·e over pairs of unit vectors, so a positive J favours parallel spins.", "The response is on a k-mesh of 500 points, with 122 empty bands and a smearing of 0.1 eV.", "The response leaves out the U with which the crystal was relaxed.", "The Curie–Weiss temperature is much rougher than an ordering temperature, and can have the wrong sign where couplings compete.", "The remaining notes are on the crystal's structure and ground state.", "The ground state's moments on plutonium are the spins alone, without the orbital moments that spin–orbit coupling brings. The real moments on plutonium, and their order, may be quite different, and in many such metals they vanish.", "An order of f orbitals can distort a crystal far more here than it really does.", "r²SCAN+U can choose the wrong magnetic order, or give one to a crystal that really has none."], "caution": "Some of these results are doubtful; see the notes after them.", "values": {"curie_temperature_K": null}, "structure": {"cell": {"a": 5.739}, "sites": [["Pu", "3c", 0, 0.5, 0.5], ["F", "8g", 0.2638, 0.2638, 0.2638]], "relaxed_in": "r²SCAN+U (U = 1 eV on Pu)", "starting_structure": "a calculated one from the Alexandria database"}, "ground_state": {"method": "r²SCAN+U", "program": "dft", "energy_above_hull_meV_per_atom": 89, "magnetic_order": "ferromagnetic"}, "notes_on_the_results": {"notes": ["Because of the f moments of Pu, none of the figures below is given as a value.", "An oxide or a halide without a gap is often a false metal, whose couplings can be far from the real crystal's.", "In this calculation it is a metal. Its spins are Pu 5.33 μB, with what they induce around them. Spin–orbit coupling is left out, and the functional describes the f moments of Pu badly, so what follows may be far from the truth.", "The chief couplings in meV, each with the first atom's number of such neighbours: Pu–Pu +2.66 (4 at 4.06 Å), −0.35 (4 at 4.06 Å), +0.11 (4 at 7.03 Å), 0.00 (12 at 7.03 Å), +0.01 (12 at 8.12 Å).", "All of one atom's couplings add up to: Pu +9.80 meV. The model fades them out between 7 and 14 Å, and each sum is of the faded ones, though the chief couplings are given whole. Pairs that the crystal's symmetry relates have different couplings in this order, which no Heisenberg model on a rigid lattice would give. One cause may be that the order strains the cell, so that the pairs' lengths differ from those listed by up to 0.08 Å. The couplings are therefore averaged for all but the magnons, and then add up to: Pu +9.80 meV.", "In the model this order is stable against every small turn, so no spiral, canting or other order lies lower.", "In a classical Monte Carlo (UppASD) it orders at 29 K, against 38 K in mean field. The Curie–Weiss temperature is +38 K.", "Magnons, by UppASD's linear spin-wave theory without anisotropy: their band is 8.0 meV wide, and the stiffness D of ħω = Dq² is 7.3 meV Å², the geometric mean of three principal values that run from 3.9 to 26. That is an exchange stiffness A of 0.25 pJ/m. The higher magnons would be broadened by the electrons' spin flips.", "The remaining notes are on the crystal's structure and ground state.", "The lowest calculated mixture of competing phases rests on the fitted energy of Pu, with which that metal's compounds can be off by 1 eV for each of its atoms. Alloys and other metal-rich compounds of Pu are left out in r²SCAN+U, and one of them might lower the mixture.", "An order of the f orbitals strains the crystal by up to 1.3% and shifts atoms by up to 0.05 Å, which is averaged out in the structure that is given.", "The crystal comes out as a metal with its U, which suits insulators: a U favours moments, and an order of charges or orbitals that would open a gap can be missed."]}, "run_times": {"this_property": ["r²SCAN single point (11 atoms, 108 k-points, spin-polarised, light settings): 42 s on 4 vCPUs (Intel Xeon).", "r²SCAN single point with exchange couplings (11 atoms, 500 k-points, spin-polarised): 34 min on 16 vCPUs (Intel Xeon).", "UppASD, classical Heisenberg Monte Carlo temperature scan with the model's ground state and spin waves (3 spins and 261 couplings per cell, supercells of some thousands of spins): 22 s on 16 vCPUs (AMD EPYC).", "Together these used 9.1 vCPU-hours."]}}